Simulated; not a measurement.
{"formula": "Pb2Nb2O3(SeO3)4", "space_group": "C2/c", "property": "Bader charges", "method": {"name": "r²SCAN, with Bader's analysis of the density", "program": "our DFT code", "known_error": "In our tests on over 100 crystals, our DFT code's and VASP's mean charges of an element differed by 0.01 e in the median, and by about 0.3 e at most, in perchlorates, where our DFT code's match a calculation with all the electrons."}, "notes": ["Sites are numbered by element in the order of the structure's list, and are given only where an element's atoms differ by 0.05 e or more.", "A Bader charge is not an oxidation state: in a salt it's usually smaller, and in an alloy it also counts how the atoms share the space.", "Our own script averages the atoms' charges, and gives any maximum of the density on a bond between two like atoms of a non-metal or metalloid to those atoms.", "The values leave out spin–orbit coupling.", "The remaining notes are on the crystal's structure and ground state.", "In a wide-gap oxide of Ti, V, Nb, Ta, Mo or W, the gap in r²SCAN is typically 0 to 15% below the measured edge of absorption, by our tests."], "values": {"mean_charges_e": {"Pb": 1.52, "Nb": 2.89, "Se": 2.1, "O": -1.15}, "charges_of_unlike_sites_e": {"O1": -1.14, "O2": -1.15, "O3": -1.16, "O4": -1.1, "O5": -1.15, "O6": -1.17, "O7": -1.16, "O8": -1.16}, "mean_basin_volumes_Å3": {"Pb": 21.2, "Nb": 9.3, "Se": 15.9, "O": 15.3}}, "structure": {"cell": {"a": 26.686, "b": 7.062, "c": 7.706, "beta": 94.37}, "sites": [["Pb", "8f", 0.2033, 0.1111, 0.3125], ["Nb", "8f", 0.071, 0.492, 0.2385], ["Se", "8f", 0.0797, 0.0754, 0.5147], ["Se", "8f", 0.1888, 0.3911, 0.9384], ["O", "4e", 0, 0.4974, 0.25], ["O", "8f", 0.0747, 0.2286, 0.6891], ["O", "8f", 0.0754, 0.2236, 0.3363], ["O", "8f", 0.0753, 0.4259, 0.0149], ["O", "8f", 0.1407, 0.0221, 0.5307], ["O", "8f", 0.1485, 0.4957, 0.2866], ["O", "8f", 0.217, 0.2343, 0.813], ["O", "8f", 0.2339, 0.4373, 0.4515]], "relaxed_in": "r²SCAN", "starting_structure": "a measured one from the Crystallography Open Database"}, "ground_state": {"method": "r²SCAN", "program": "our DFT code", "energy_above_hull_meV_per_atom": 0, "magnetic_order": "none"}, "notes_on_the_results": {"notes": ["The basins leave out 2% of the cell, where the density is under 0.001 electrons per bohr³."]}, "run_times": {"this_property": ["Our DFT code, r²SCAN single point with Bader charges (46 atoms, 64 k-points): 35 s on 16 vCPUs (AMD EPYC)."]}}